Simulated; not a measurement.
{"subject": "A step of wet etching: the Si–N bond of SiF₃–N(CH₃)₂, attacked in water by HF with H₃O⁺, with 3 further water molecules", "context": "The cluster is a free molecule that stands for one site of SiCN, with no lattice to hold it. The etchant is met in acidified HF. Clusters and etchants are crossed systematically, so this needn't be a workable etch, and one step's rate isn't a film's etch rate.", "cluster_smiles": "C[N:2](C)[Si:1](F)(F)F", "etchant_smiles": "[FH:3].[OH3+]", "numbered_atoms": "1 is the centre, 2 leaves it, and 3 or an atom like it attacks. Protons on N, O, S and halogens are free to move, so the names are of the starting forms.", "total_charge": 1, "method": {"search": "A learned potential (OrbMol-v2), with a correction for the solvent that we fitted to DFT, searched at random for the complexes, intermediates and saddles, with protons passing directly or by way of the other molecules. It kept only paths on which the named etchant breaks the named bond, though a water may bind the centre too, and which leave the cluster's other bonds whole. So an attack by another of the molecules, on another bond or on a capping group may be faster. Most of that search ran on a quicker network that we taught to copy the potential, which then refined the lowest. All structures are closed shells, so no path by way of radicals, or of the solid's own electrons and holes, was searched.", "structures_and_vibrations": "B3LYP-D4 in PySCF, in a C-PCM continuum of water with SMD's radii (but at least 2 Å for metals), then converged the lowest candidates, followed each saddle downhill to both its ends by relaxations in short steps, and gave the vibrations, by differences of its forces. Its basis is def2-SVP on H to F, and def2-TZVP on heavier atoms without the main groups' f functions, with diffuse functions on N, chalcogens and halogens. Every structure, vibration and energy here is from DFT or beyond. ", "energies": "Final energies are single points by PySCF, in the def2-TZVPD basis with density fitting, in SMD's continuum of water at 25 °C, with SMD18's radii for Br and I and at least 2 Å for each metal. Elements past Kr have def2's scalar-relativistic core potentials, and there is no other relativity, no spin–orbit coupling and no counterpoise correction. The second continuum is C-PCM, with 1.2 times the van der Waals radii (1.32 Å for H, and at least 2.4 Å for metals) and no surface tensions. The values in a vacuum are on the same structures. There most ions with two or more negative charges don't bind their last electrons, which only the basis holds in. CCSD(T) is a composite estimate of its basis limit in a vacuum, with ωB97M-V's solvation energy added: Hartree–Fock in quadruple zeta, MP2's correlation extrapolated from triple and quadruple zeta (both by PySCF), and Psi4's DLPNO-CCSD(T) less its local MP2 in triple zeta, with its normal cut-offs, but for a tight one on pairs and looser ones on triples. The bases are jun-cc-pV(n+d)Z for H, B to F and Al to Cl, cc-pwCVnZ for the d block, and aug-cc-pwCVnZ less its highest diffuse shell for the heavier p block, with core potentials from Cu on. The d block's outer cores and the heavier p block's d shells are correlated, and other cores are frozen. On 14 small reactions of ours, the local approximation was 0.014 eV (0.6% of their mean size) from canonical CCSD(T) on average, and at most 0.04 eV (3%), and bound every complex a little too weakly.", "charges_and_bond_orders": "Charges, Wiberg's bond orders (both in intrinsic atomic orbitals) and frontier levels are ωB97M-V's in SMD. Atoms are numbered by their lines in that point's own structure, and angles are in degrees.", "free_energies": "A free energy adds to each method's energy the zero-point and thermal terms of a rigid rotor and harmonic oscillator, with Grimme's free-rotor entropy for soft modes, at 1 mol/L. Each state is the lowest arrangement that was found for it, with no symmetry number or entropy of conformers, so values are for one bond. Changes of conformer and of hydrogen bonds, the moves of protons away from an intermediate's centre or within the reactants' and products' complexes, and a metal's uptake of water are all taken to be fast.", "barriers_and_rates": "The barrier is the largest rise in free energy along the path, from the separate reactants, their complex, or any intermediate that is reached before that rise's top. B3LYP-D4, with estimated thermal terms, judges which minima off the path are so reached. But where such a minimum seemed deep enough to raise the barrier, and its way in lay within about 30 kJ/mol of that top, ωB97M-V at 25 °C settles it for all methods. Every method's barrier is along the path that is lowest by ωB97M-V, which needn't be its own lowest. Rates are Eyring's, with no tunnelling or recrossing. The continuum is that of pure water at 25 °C at every temperature, which is a rough stand-in for a hot or concentrated bath, and its own entropy is counted in the energy. Bringing molecules together costs a gas's entropy here, so a barrier from the separate reactants probably grows too fast with temperature, by roughly 15 kJ/mol in 100 K, and these rates give no reliable activation energy."}, "known_errors": "These calculations missed their check against measurements, in every method. On 31 measured rates of molecules in water, ωB97M-V's barriers are 13 kJ/mol (17%) off on average, which is over a hundredfold in rate. It orders 49 of 53 clearly different pairs of molecules' rates rightly, but its differences are about as far off as the measured ones are large. Against 19 etch rates of Si, Ge and their compounds, each taken as one site's barrier, it's 27 kJ/mol (30%) off, and orders only 16 of 21 clear pairs rightly, so it doesn't predict selectivities. Its 22 activation energies are 30 kJ/mol (51%) too low on average. No molecule tested an oxidation, fluoride's attack on Si, or any bond of Si or Ge but Si–O, and nothing tested HfO₂, ZrO₂, a low-k film or any III–V compound but AlN. For Si–N bonds, ωB97M-V's barriers are 38 kJ/mol (40%) too low on average against six etch rates of silicon nitride, and they wrongly make it faster than silica in dilute HF. In our own tests, three new searches in place of the one, with an earlier and less thorough way of following them up, moved 102 barriers by 4 kJ/mol (6%) on average, 13 of them by over 10, and by at most 26. Converging and vibrating the structures again in a triple-zeta basis on every atom moved 21 smaller cases' barriers by 1.2 kJ/mol (1.4%) on average, and by at most 4. The forces leave out the grid's response. Adding it, on a finer grid, moved 34 structures' free energies by 0.3 kJ/mol on average (0.4% of a typical barrier), and by at most 3.", "separate_reactants": {"about": "The zero of every level is the cluster alone at 1 mol/L, and the etchant together with its waters at 1 mol/L, each in the continuum. That leaves out the coming together of HF and H₃O⁺ from a dilute bath, whose free energy is +21 kJ/mol by ωB97M-V at 1 mol/L, from three waters round each.", "cluster": {"centre": "Si4", "centre's_charge": 2.07, "centre's_neighbours": [{"atoms": "Si4–N2", "group": "N(C)(C), which leaves", "length_ang": 1.66, "bond_order": 0.86, "charge": -0.74, "hydrogen_bonds_accepted": 0}, {"atoms": "Si4–F5", "group": "F", "length_ang": 1.602, "bond_order": 0.64, "charge": -0.58, "hydrogen_bonds_accepted": 0, "angle_from_the_leaving_atom": 117}, {"atoms": "Si4–F6", "group": "F", "length_ang": 1.594, "bond_order": 0.65, "charge": -0.57, "hydrogen_bonds_accepted": 0, "angle_from_the_leaving_atom": 112}, {"atoms": "Si4–F7", "group": "F", "length_ang": 1.594, "bond_order": 0.65, "charge": -0.57, "hydrogen_bonds_accepted": 0, "angle_from_the_leaving_atom": 112}], "highest_filled_eV": -9.391, "lowest_empty_eV": 0.84}, "etchant_with_its_waters": {"molecules": "HF + H₃O⁺ + 3 H₂O", "highest_filled_eV": -12.274, "imaginary_modes_counted_as_real_per_cm": ["30i"]}}, "mechanism": "associative: the centre takes a new group, and the bond breaks afterwards", "lowest_path_found": [{"point": "the reactants' complex", "molecules": "SiC₂H₆NF₃ + HF + H₃O⁺ + 3 H₂O", "free_energy_at_25_C_kJ_per_mol": {"ωB97M-V": 28.8, "PBE0-D3(BJ)": 25.8, "r²SCAN-D4": 24.3, "LC-ωPBE-D3(BJ)": 29.7, "ωB97M-V in C-PCM": 32.8}, "energy_without_thermal_terms_by_ωB97M-V_kJ_per_mol": -30.4, "centre": "Si4", "centre's_charge": 2.08, "centre's_neighbours": [{"atoms": "Si4–N2", "group": "N(C)(C), which leaves", "length_ang": 1.692, "bond_order": 0.78, "charge": -0.72, "hydrogen_bonds_accepted": 1}, {"atoms": "Si4–F5", "group": "F", "length_ang": 1.587, "bond_order": 0.67, "charge": -0.56, "hydrogen_bonds_accepted": 0, "angle_from_the_leaving_atom": 111}, {"atoms": "Si4–F6", "group": "F", "length_ang": 1.591, "bond_order": 0.67, "charge": -0.56, "hydrogen_bonds_accepted": 0, "angle_from_the_leaving_atom": 116}, {"atoms": "Si4–F7", "group": "F", "length_ang": 1.586, "bond_order": 0.67, "charge": -0.56, "hydrogen_bonds_accepted": 0, "angle_from_the_leaving_atom": 110}], "imaginary_modes_counted_as_real_per_cm": ["12i"]}, {"point": "saddle 1", "what": "Between the two ends of its descents, Si4–F8 forms, H27 moves from O12 to O9 and H28 moves from F8 to O12.", "unstable_mode_per_cm": "43i", "that_mode_mostly_changes": ["Si4–F8"], "free_energy_at_25_C_kJ_per_mol": {"ωB97M-V": 34.3, "PBE0-D3(BJ)": 39.4, "r²SCAN-D4": 33.7, "LC-ωPBE-D3(BJ)": 40.0, "ωB97M-V in C-PCM": 33.7}, "energy_without_thermal_terms_by_ωB97M-V_kJ_per_mol": -30.7, "centre": "Si4", "centre's_charge": 2.13, "centre's_neighbours": [{"atoms": "Si4–N2", "group": "NH(C)(C), which leaves", "length_ang": 1.781, "bond_order": 0.62, "charge": -0.55, "hydrogen_bonds_accepted": 0}, {"atoms": "Si4–F5", "group": "F", "length_ang": 1.568, "bond_order": 0.7, "charge": -0.54, "hydrogen_bonds_accepted": 0, "angle_from_the_leaving_atom": 111}, {"atoms": "Si4–F6", "group": "F", "length_ang": 1.569, "bond_order": 0.7, "charge": -0.54, "hydrogen_bonds_accepted": 0, "angle_from_the_leaving_atom": 109}, {"atoms": "Si4–F7", "group": "F", "length_ang": 1.574, "bond_order": 0.69, "charge": -0.55, "hydrogen_bonds_accepted": 0, "angle_from_the_leaving_atom": 108}, {"atoms": "Si4–F8", "group": "FH", "length_ang": 3.125, "bond_order": 0.03, "charge": -0.57, "hydrogen_bonds_accepted": 1, "angle_from_the_leaving_atom": 82}], "other_changing_bonds": [{"atoms": "F8–H28", "length_ang": 1.053, "bond_order": 0.5}, {"atoms": "O12–H28", "length_ang": 1.329, "bond_order": 0.32}]}, {"point": "intermediate 1", "what": "an adduct", "molecules": "SiC₂H₇NF₄ + H₃O⁺ + 3 H₂O", "free_energy_at_25_C_kJ_per_mol": {"ωB97M-V": -69.3, "PBE0-D3(BJ)": -60.0, "r²SCAN-D4": -68.1, "LC-ωPBE-D3(BJ)": -63.9, "ωB97M-V in C-PCM": -64.1}, "energy_without_thermal_terms_by_ωB97M-V_kJ_per_mol": -143.7, "centre": "Si4", "centre's_charge": 2.06, "centre's_neighbours": [{"atoms": "Si4–N2", "group": "NH(C)(C), which leaves", "length_ang": 1.939, "bond_order": 0.47, "charge": -0.49, "hydrogen_bonds_accepted": 0}, {"atoms": "Si4–F5", "group": "F", "length_ang": 1.668, "bond_order": 0.56, "charge": -0.59, "hydrogen_bonds_accepted": 1, "angle_from_the_leaving_atom": 179}, {"atoms": "Si4–F6", "group": "F", "length_ang": 1.623, "bond_order": 0.6, "charge": -0.57, "hydrogen_bonds_accepted": 1, "angle_from_the_leaving_atom": 88}, {"atoms": "Si4–F7", "group": "F", "length_ang": 1.613, "bond_order": 0.62, "charge": -0.58, "hydrogen_bonds_accepted": 0, "angle_from_the_leaving_atom": 89}, {"atoms": "Si4–F8", "group": "F", "length_ang": 1.623, "bond_order": 0.6, "charge": -0.57, "hydrogen_bonds_accepted": 1, "angle_from_the_leaving_atom": 88}]}, {"point": "saddle 2", "what": "Between the two ends of its descents, Si4–O9 forms.", "unstable_mode_per_cm": "68i", "that_mode_mostly_changes": ["Si4–O9"], "free_energy_at_25_C_kJ_per_mol": {"ωB97M-V": -50.8, "PBE0-D3(BJ)": -36.4, "r²SCAN-D4": -49.4, "LC-ωPBE-D3(BJ)": -41.2, "ωB97M-V in C-PCM": -47.3}, "energy_without_thermal_terms_by_ωB97M-V_kJ_per_mol": -125.7, "centre": "Si4", "centre's_charge": 2.03, "centre's_neighbours": [{"atoms": "Si4–N2", "group": "NH(C)(C), which leaves", "length_ang": 1.94, "bond_order": 0.47, "charge": -0.48, "hydrogen_bonds_accepted": 0}, {"atoms": "Si4–F5", "group": "F", "length_ang": 1.633, "bond_order": 0.58, "charge": -0.58, "hydrogen_bonds_accepted": 1, "angle_from_the_leaving_atom": 88}, {"atoms": "Si4–F6", "group": "F", "length_ang": 1.682, "bond_order": 0.55, "charge": -0.58, "hydrogen_bonds_accepted": 1, "angle_from_the_leaving_atom": 173}, {"atoms": "Si4–F7", "group": "F", "length_ang": 1.623, "bond_order": 0.6, "charge": -0.59, "hydrogen_bonds_accepted": 0, "angle_from_the_leaving_atom": 89}, {"atoms": "Si4–F8", "group": "F", "length_ang": 1.615, "bond_order": 0.61, "charge": -0.59, "hydrogen_bonds_accepted": 0, "angle_from_the_leaving_atom": 93}, {"atoms": "Si4–O9", "group": "OH₂", "length_ang": 2.813, "bond_order": 0.07, "charge": -0.72, "hydrogen_bonds_accepted": 1, "angle_from_the_leaving_atom": 80}]}, {"point": "intermediate 2", "what": "an adduct", "molecules": "SiC₂H₉NOF₄ + H₃O⁺ + 2 H₂O", "free_energy_at_25_C_kJ_per_mol": {"ωB97M-V": -75.4, "PBE0-D3(BJ)": -56.8, "r²SCAN-D4": -72.1, "LC-ωPBE-D3(BJ)": -67.3, "ωB97M-V in C-PCM": -63.5}, "energy_without_thermal_terms_by_ωB97M-V_kJ_per_mol": -165.9, "centre": "Si4", "centre's_charge": 1.97, "centre's_neighbours": [{"atoms": "Si4–N2", "group": "NH(C)(C), which leaves", "length_ang": 1.939, "bond_order": 0.46, "charge": -0.47, "hydrogen_bonds_accepted": 0}, {"atoms": "Si4–F5", "group": "F", "length_ang": 1.688, "bond_order": 0.51, "charge": -0.61, "hydrogen_bonds_accepted": 1, "angle_from_the_leaving_atom": 92}, {"atoms": "Si4–F6", "group": "F", "length_ang": 1.673, "bond_order": 0.53, "charge": -0.64, "hydrogen_bonds_accepted": 0, "angle_from_the_leaving_atom": 89}, {"atoms": "Si4–F7", "group": "F", "length_ang": 1.707, "bond_order": 0.49, "charge": -0.6, "hydrogen_bonds_accepted": 1, "angle_from_the_leaving_atom": 89}, {"atoms": "Si4–F8", "group": "F", "length_ang": 1.667, "bond_order": 0.54, "charge": -0.63, "hydrogen_bonds_accepted": 0, "angle_from_the_leaving_atom": 95}, {"atoms": "Si4–O11", "group": "OH₂", "length_ang": 1.88, "bond_order": 0.42, "charge": -0.67, "hydrogen_bonds_accepted": 0, "angle_from_the_leaving_atom": 176}]}, {"point": "saddle 3", "what": "Between the two ends of its descents, Si4–N2 breaks and H23 moves from O10 to N2.", "unstable_mode_per_cm": "156i", "that_mode_mostly_changes": ["N2–H23", "N2–Si4"], "free_energy_at_25_C_kJ_per_mol": {"ωB97M-V": -4.6, "PBE0-D3(BJ)": 13.2, "r²SCAN-D4": -1.2, "LC-ωPBE-D3(BJ)": 6.7, "ωB97M-V in C-PCM": 12.9}, "energy_without_thermal_terms_by_ωB97M-V_kJ_per_mol": -83.0, "centre": "Si4", "centre's_charge": 2.04, "centre's_neighbours": [{"atoms": "Si4–N2", "group": "NH(C)(C), which leaves", "length_ang": 2.702, "bond_order": 0.12, "charge": -0.52, "hydrogen_bonds_accepted": 1}, {"atoms": "Si4–F5", "group": "F", "length_ang": 1.64, "bond_order": 0.57, "charge": -0.61, "hydrogen_bonds_accepted": 0, "angle_from_the_leaving_atom": 85}, {"atoms": "Si4–F6", "group": "F", "length_ang": 1.647, "bond_order": 0.56, "charge": -0.61, "hydrogen_bonds_accepted": 0, "angle_from_the_leaving_atom": 76}, {"atoms": "Si4–F7", "group": "F", "length_ang": 1.644, "bond_order": 0.58, "charge": -0.61, "hydrogen_bonds_accepted": 0, "angle_from_the_leaving_atom": 78}, {"atoms": "Si4–F8", "group": "F", "length_ang": 1.622, "bond_order": 0.6, "charge": -0.6, "hydrogen_bonds_accepted": 0, "angle_from_the_leaving_atom": 175}, {"atoms": "Si4–O12", "group": "OH₂", "length_ang": 1.816, "bond_order": 0.46, "charge": -0.68, "hydrogen_bonds_accepted": 0, "angle_from_the_leaving_atom": 84}], "other_changing_bonds": [{"atoms": "N2–H23", "length_ang": 2.023, "bond_order": 0.05}], "other_imaginary_modes_counted_as_real_per_cm": ["96i"]}, {"point": "the products' complex", "molecules": "SiHOF₄⁻ + C₂H₈N⁺ + H₃O⁺ + 2 H₂O", "free_energy_at_25_C_kJ_per_mol": {"ωB97M-V": -122.4, "PBE0-D3(BJ)": -113.8, "r²SCAN-D4": -121.1, "LC-ωPBE-D3(BJ)": -118.6, "ωB97M-V in C-PCM": -115.9}, "energy_without_thermal_terms_by_ωB97M-V_kJ_per_mol": -203.5, "centre": "Si4", "centre's_charge": 2.06, "centre's_neighbours": [{"atoms": "Si4–N2", "group": "NH₂(C)(C), which leaves", "length_ang": 4.031, "bond_order": 0, "charge": -0.32, "hydrogen_bonds_accepted": 0}, {"atoms": "Si4–F5", "group": "F", "length_ang": 1.628, "bond_order": 0.61, "charge": -0.6, "hydrogen_bonds_accepted": 0}, {"atoms": "Si4–F6", "group": "F", "length_ang": 1.716, "bond_order": 0.48, "charge": -0.6, "hydrogen_bonds_accepted": 2}, {"atoms": "Si4–F7", "group": "F", "length_ang": 1.679, "bond_order": 0.54, "charge": -0.64, "hydrogen_bonds_accepted": 0}, {"atoms": "Si4–F8", "group": "F", "length_ang": 1.629, "bond_order": 0.6, "charge": -0.6, "hydrogen_bonds_accepted": 0}, {"atoms": "Si4–O11", "group": "OH", "length_ang": 1.673, "bond_order": 0.68, "charge": -0.86, "hydrogen_bonds_accepted": 1}]}], "barrier": {"at_25_C_kJ_per_mol": {"ωB97M-V": 70.8, "PBE0-D3(BJ)": 73.2, "r²SCAN-D4": 70.8, "LC-ωPBE-D3(BJ)": 74.0, "ωB97M-V in C-PCM": 77.0}, "range_over_the_methods_kJ_per_mol": 6.2, "that_range_as_percent_of_ωB97M-V's_barrier": 9, "by_ωB97M-V_it_runs": "from intermediate 2 to saddle 3", "its_parts_by_ωB97M-V_kJ_per_mol": {"energy_in_a_vacuum": 146.8, "the_continuum": -63.9, "zero_point_energy": -8.0, "thermal_enthalpy": 1.8, "minus_T_times_entropy": -5.9}, "the_same_rise_by_the_structures'_B3LYP-D4_kJ_per_mol": 75.8}, "rates": [{"celsius": 25, "barrier_by_ωB97M-V_kJ_per_mol": 70.8, "log10_of_the_rate_per_second_with_1_mol_per_L_of_etchant_with_its_parts_together": {"ωB97M-V": 0.4, "PBE0-D3(BJ)": 0.0, "r²SCAN-D4": 0.4, "LC-ωPBE-D3(BJ)": -0.2, "ωB97M-V in C-PCM": -0.7}}, {"celsius": 80, "barrier_by_ωB97M-V_kJ_per_mol": 69.8, "log10_of_the_rate_per_second_with_1_mol_per_L_of_etchant_with_its_parts_together": {"ωB97M-V": 2.5, "PBE0-D3(BJ)": 1.9, "r²SCAN-D4": 2.5, "LC-ωPBE-D3(BJ)": 2.1, "ωB97M-V in C-PCM": 1.3}}], "another_path": {"mechanism": "associative: the centre takes a new group, and the bond breaks afterwards", "points": ["the reactants' complex", {"point": "saddle 4", "what": "Between the two ends of its descents, Si4–O11 forms, H19 moves from F8 to O12, H20 moves from O11 to O9 and H21 moves from O9 to F8.", "unstable_mode_per_cm": "62i", "that_mode_mostly_changes": ["Si4–O11"], "free_energy_at_25_C_kJ_per_mol": {"ωB97M-V": 34.7, "PBE0-D3(BJ)": 39.7, "r²SCAN-D4": 35.1, "LC-ωPBE-D3(BJ)": 40.7, "ωB97M-V in C-PCM": 31.7}, "energy_without_thermal_terms_by_ωB97M-V_kJ_per_mol": -29.7, "centre": "Si4", "centre's_charge": 2.13, "centre's_neighbours": [{"atoms": "Si4–N2", "group": "NH(C)(C), which leaves", "length_ang": 1.778, "bond_order": 0.62, "charge": -0.55, "hydrogen_bonds_accepted": 0}, {"atoms": "Si4–F5", "group": "F", "length_ang": 1.568, "bond_order": 0.7, "charge": -0.54, "hydrogen_bonds_accepted": 0, "angle_from_the_leaving_atom": 110}, {"atoms": "Si4–F6", "group": "F", "length_ang": 1.575, "bond_order": 0.69, "charge": -0.55, "hydrogen_bonds_accepted": 0, "angle_from_the_leaving_atom": 107}, {"atoms": "Si4–F7", "group": "F", "length_ang": 1.568, "bond_order": 0.7, "charge": -0.54, "hydrogen_bonds_accepted": 0, "angle_from_the_leaving_atom": 111}, {"atoms": "Si4–O11", "group": "OH₂", "length_ang": 3.264, "bond_order": 0.03, "charge": -0.77, "hydrogen_bonds_accepted": 1, "angle_from_the_leaving_atom": 84}], "other_changing_bonds": [{"atoms": "F8–H19", "length_ang": 1.042, "bond_order": 0.51}, {"atoms": "O12–H19", "length_ang": 1.351, "bond_order": 0.3}]}, {"point": "intermediate 3", "what": "an adduct", "molecules": "SiC₂H₈NOF₃ + HF + H₃O⁺ + 2 H₂O", "free_energy_at_25_C_kJ_per_mol": {"ωB97M-V": -32.1, "PBE0-D3(BJ)": -26.4, "r²SCAN-D4": -34.5, "LC-ωPBE-D3(BJ)": -30.7, "ωB97M-V in C-PCM": -24.8}, "energy_without_thermal_terms_by_ωB97M-V_kJ_per_mol": -110.9, "centre": "Si4", "centre's_charge": 2.0, "centre's_neighbours": [{"atoms": "Si4–N2", "group": "NH(C)(C), which leaves", "length_ang": 1.948, "bond_order": 0.45, "charge": -0.49, "hydrogen_bonds_accepted": 0}, {"atoms": "Si4–F5", "group": "F", "length_ang": 1.637, "bond_order": 0.58, "charge": -0.57, "hydrogen_bonds_accepted": 1, "angle_from_the_leaving_atom": 87}, {"atoms": "Si4–F6", "group": "F", "length_ang": 1.689, "bond_order": 0.54, "charge": -0.6, "hydrogen_bonds_accepted": 1, "angle_from_the_leaving_atom": 177}, {"atoms": "Si4–F7", "group": "F", "length_ang": 1.62, "bond_order": 0.61, "charge": -0.58, "hydrogen_bonds_accepted": 0, "angle_from_the_leaving_atom": 88}, {"atoms": "Si4–O9", "group": "OH", "length_ang": 1.652, "bond_order": 0.72, "charge": -0.88, "hydrogen_bonds_accepted": 1, "angle_from_the_leaving_atom": 89}]}, {"point": "saddle 5", "what": "Between the two ends of its descents, Si4–F8 forms, H19 moves from F8 to O12 and H21 moves from O11 to O9.", "unstable_mode_per_cm": "61i", "that_mode_mostly_changes": ["Si4–F8"], "free_energy_at_25_C_kJ_per_mol": {"ωB97M-V": -11.6, "PBE0-D3(BJ)": 1.2, "r²SCAN-D4": -10.4, "LC-ωPBE-D3(BJ)": -6.3, "ωB97M-V in C-PCM": -6.8}, "energy_without_thermal_terms_by_ωB97M-V_kJ_per_mol": -89.0, "centre": "Si4", "centre's_charge": 1.99, "centre's_neighbours": [{"atoms": "Si4–N2", "group": "NH(C)(C), which leaves", "length_ang": 1.922, "bond_order": 0.5, "charge": -0.48, "hydrogen_bonds_accepted": 0}, {"atoms": "Si4–F5", "group": "F", "length_ang": 1.663, "bond_order": 0.55, "charge": -0.62, "hydrogen_bonds_accepted": 0, "angle_from_the_leaving_atom": 89}, {"atoms": "Si4–F6", "group": "F", "length_ang": 1.664, "bond_order": 0.54, "charge": -0.63, "hydrogen_bonds_accepted": 0, "angle_from_the_leaving_atom": 85}, {"atoms": "Si4–F7", "group": "F", "length_ang": 1.622, "bond_order": 0.61, "charge": -0.59, "hydrogen_bonds_accepted": 0, "angle_from_the_leaving_atom": 105}, {"atoms": "Si4–F8", "group": "FH", "length_ang": 2.862, "bond_order": 0.05, "charge": -0.54, "hydrogen_bonds_accepted": 0, "angle_from_the_leaving_atom": 69}, {"atoms": "Si4–O9", "group": "OH", "length_ang": 1.687, "bond_order": 0.68, "charge": -0.82, "hydrogen_bonds_accepted": 1, "angle_from_the_leaving_atom": 144}], "other_changing_bonds": [{"atoms": "F8–H19", "length_ang": 0.988, "bond_order": 0.59}, {"atoms": "O9–H21", "length_ang": 1.477, "bond_order": 0.2}, {"atoms": "O11–H21", "length_ang": 1.041, "bond_order": 0.62}, {"atoms": "O12–H19", "length_ang": 1.489, "bond_order": 0.21}]}, "intermediate 2", "saddle 3", "the products' complex"], "barrier_at_25_C_kJ_per_mol": {"ωB97M-V": 70.8, "PBE0-D3(BJ)": 73.2, "r²SCAN-D4": 70.8, "LC-ωPBE-D3(BJ)": 74.0, "ωB97M-V in C-PCM": 77.0}}, "net_reaction": {"about": "That bond's reaction with the neutral reagent, between separate molecules in the continuum with no explicit water, each at 1 mol/L but for water, which is pure. Against eight measured equilibria, ωB97M-V's net reactions are 28 kJ/mol (109%) too favourable for the four in which HF replaces a borate's OH, and 6 (47%) off on average for the rest. Against the NBS tables (Wagman et al., J. Phys. Chem. Ref. Data 11, Suppl. 2, 1982), ωB97M-V in SMD hydrates a lone HF 14 kJ/mol (43%) too weakly, and a water 4 kJ/mol (16%) too strongly, which by itself makes the side with HF too high.", "smiles": "CN(C)[Si](F)(F)F + F >> CNC + F[Si](F)(F)F", "free_energy_at_25_C_kJ_per_mol": {"ωB97M-V": -59.7, "PBE0-D3(BJ)": -57.3, "r²SCAN-D4": -66.9, "LC-ωPBE-D3(BJ)": -52.9, "CCSD(T)": -63.5, "ωB97M-V in C-PCM": -52.4}, "energy_without_thermal_terms_by_ωB97M-V_kJ_per_mol": -56.6}, "other_saddles_or_held_points": {"about": "These are the structures' own B3LYP-D4 energies, with no thermal terms, above the reactants' complex. None is on the paths above.", "list": [{"between": ["intermediate 2", "an adduct"], "is_a_saddle": true, "energy_kJ_per_mol": -45.6, "changing_bonds_ang": ["Si–F 3.16", "F–H 1.00", "O–H 1.46"]}, {"between": ["the products' complex", "intermediate 1"], "is_a_saddle": true, "energy_kJ_per_mol": 0.4, "changing_bonds_ang": ["N–Si 2.85", "N–H 2.27", "Si–O 3.15", "O–H 1.03", "O–H 1.53"]}, {"between": ["the reactants' complex", "an adduct"], "is_a_saddle": true, "energy_kJ_per_mol": 13.4, "changing_bonds_ang": ["Si–O 3.09"]}]}, "starts_in_the_search": 7702, "series": ["SiF₃ bound to N, in which what changes is the group that leaves", "SiF₃–N(CH₃)₂ with each etchant"], "structures_ang": {"the separate cluster": ["C -0.325 1.297 -0.690", "N -0.006 0.086 0.069", "C 1.265 0.148 0.796", "Si -0.873 -1.321 -0.084", "F -0.450 -2.320 -1.263", "F -0.768 -2.225 1.226", "F -2.416 -1.037 -0.366", "H -1.297 1.203 -1.193", "H 0.445 1.496 -1.456", "H -0.371 2.165 -0.011", "H 1.251 0.993 1.505", "H 1.438 -0.775 1.367", "H 2.110 0.291 0.101"], "the reactants' complex": ["C 1.891 -0.416 -2.330", "N 0.958 -0.820 -1.250", "C -0.148 -1.676 -1.740", "Si 1.637 -1.174 0.259", "F 0.502 -1.488 1.323", "F 2.624 -2.422 0.300", "F 2.487 0.057 0.787", "F 0.506 2.905 0.897", "O -1.917 -0.069 2.363", "O 0.130 1.620 2.853", "O -2.705 0.787 -0.109", "O -0.480 1.505 -1.006", "H 2.355 -1.296 -2.804", "H 2.679 0.238 -1.930", "H 1.330 0.144 -3.093", "H -0.829 -1.929 -0.916", "H 0.236 -2.604 -2.194", "H -0.716 -1.119 -2.501", "H -0.076 2.092 -0.294", "H -0.615 0.977 2.699", "H -1.579 -0.979 2.325", "H -2.601 -0.078 3.053", "H 0.351 2.318 1.781", "H 0.911 1.085 3.069", "H -2.506 0.416 0.788", "H -3.086 0.055 -0.620", "H 0.090 0.669 -1.054", "H -1.430 1.201 -0.657"], "saddle 1": ["C 0.655 1.113 2.501", "N 0.214 0.978 1.062", "C 1.377 0.685 0.147", "Si -0.768 2.366 0.533", "F -0.741 2.518 -1.027", "F -2.226 2.210 1.092", "F -0.129 3.665 1.154", "F -2.301 0.119 -1.005", "O 1.017 -1.885 -2.480", "O -1.262 -1.312 0.985", "O 0.776 -2.923 0.026", "O -0.929 -0.163 -2.932", "H 1.389 1.923 2.580", "H 1.107 0.158 2.792", "H -0.220 1.318 3.131", "H 2.055 1.547 0.134", "H 1.894 -0.195 0.548", "H 0.997 0.470 -0.857", "H -1.864 -1.017 0.267", "H 0.993 -2.633 -3.096", "H -0.497 0.678 -3.154", "H 1.561 -2.708 0.553", "H -0.402 0.104 1.051", "H -1.821 -1.513 1.752", "H 0.049 -2.396 0.431", "H 0.949 -2.287 -1.575", "H -0.186 -0.820 -2.759", "H -1.688 -0.002 -1.853"], "intermediate 1": ["C -0.690 -0.710 3.132", "N -0.395 -1.229 1.763", "C 1.065 -1.119 1.471", "Si -1.544 -0.498 0.382", "F -2.506 0.147 -0.817", "F -0.851 -1.522 -0.669", "F -2.824 -1.038 1.202", "F -0.913 0.964 0.699", "O 1.429 -1.198 -2.447", "O 1.034 1.345 -2.539", "O -1.482 1.574 -2.984", "O 1.454 2.349 -0.202", "H -1.749 -0.865 3.364", "H -0.069 -1.249 3.860", "H -0.450 0.359 3.167", "H 1.352 -0.061 1.467", "H 1.284 -1.569 0.496", "H 1.627 -1.646 2.254", "H 1.221 0.340 -2.499", "H 2.280 -1.438 -2.046", "H 1.232 1.738 -1.616", "H 0.754 -1.540 -1.835", "H -0.610 -2.234 1.783", "H 0.028 1.464 -2.719", "H -1.946 1.130 -2.246", "H -1.789 2.494 -2.966", "H 2.294 2.061 0.190", "H 0.764 1.952 0.357"], "saddle 2": ["C -3.106 1.253 -0.359", "N -1.764 1.097 0.280", "C -1.482 2.275 1.155", "Si -0.333 0.664 -0.957", "F 0.705 0.797 0.297", "F 0.929 0.102 -1.917", "F -1.334 -0.385 -1.686", "F -0.440 2.097 -1.695", "O -0.414 -1.721 0.533", "O 1.756 -3.228 -0.153", "O 3.502 0.240 0.875", "O 3.043 -1.303 -1.113", "H -3.065 2.080 -1.079", "H -3.846 1.483 0.419", "H -3.383 0.327 -0.871", "H -1.371 3.168 0.527", "H -2.325 2.416 1.844", "H -0.564 2.103 1.724", "H 1.523 -3.905 -0.808", "H 3.311 -0.733 -0.296", "H -1.253 -2.190 0.400", "H -0.349 -1.601 1.494", "H -1.830 0.282 0.900", "H 2.548 -2.155 -0.738", "H 2.601 0.594 0.983", "H 3.702 -0.211 1.711", "H 0.907 -2.773 0.086", "H 2.332 -0.775 -1.556"], "intermediate 2": ["C -0.348 -1.382 -3.070", "N -0.280 -0.275 -2.076", "C -1.644 0.241 -1.773", "Si 0.865 -0.615 -0.549", "F -0.456 -0.788 0.488", "F 2.195 -0.426 -1.546", "F 0.884 1.062 -0.228", "F 0.915 -2.268 -0.752", "O 1.623 0.492 3.212", "O 0.005 2.131 1.987", "O 2.026 -0.808 0.917", "O -2.124 0.793 1.977", "H -0.894 -2.226 -2.632", "H 0.666 -1.698 -3.338", "H -0.875 -1.028 -3.967", "H -2.120 0.567 -2.708", "H -1.572 1.087 -1.082", "H -2.239 -0.559 -1.317", "H 0.336 1.900 1.077", "H -1.762 0.109 1.376", "H 1.226 -0.055 3.910", "H 2.442 0.852 3.593", "H 0.212 0.493 -2.546", "H 0.612 1.592 2.593", "H 2.258 -1.727 1.134", "H 1.853 -0.329 1.783", "H -0.935 1.668 2.038", "H -2.866 1.199 1.500"], "saddle 3": ["C 0.231 1.947 -1.420", "N 0.293 0.476 -1.368", "C -0.999 -0.167 -1.651", "Si 2.329 -0.983 -0.354", "F 2.116 -0.073 0.994", "F 1.988 -1.715 -1.789", "F 3.125 0.235 -1.117", "F 3.579 -1.896 0.130", "O -2.801 1.626 1.216", "O -0.454 0.769 1.499", "O -0.275 -1.625 2.531", "O 1.008 -2.038 0.310", "H -0.125 2.305 -2.403", "H -0.460 2.332 -0.655", "H 1.229 2.364 -1.230", "H -1.717 0.053 -0.848", "H -1.433 0.183 -2.606", "H -0.864 -1.256 -1.703", "H 0.534 -1.923 1.198", "H -1.429 1.119 1.346", "H -3.128 1.518 0.308", "H -1.084 -2.152 2.644", "H -0.015 0.598 0.628", "H -0.476 -0.110 1.991", "H 0.232 -1.724 3.355", "H -2.845 2.582 1.390", "H 0.522 -2.648 -0.270", "H 0.919 0.201 -2.125"], "the products' complex": ["C 0.346 2.357 0.629", "N 0.810 0.948 0.699", "C 2.247 0.783 1.030", "Si -1.225 0.138 -2.685", "F -0.718 -0.781 -3.930", "F 0.250 -0.196 -1.874", "F -2.666 0.472 -3.480", "F -0.815 1.714 -2.710", "O 1.147 -2.504 -0.578", "O -1.136 -2.068 0.480", "O -2.035 -0.528 -1.381", "O -0.801 -0.555 2.581", "H 0.510 2.833 1.604", "H -0.722 2.361 0.381", "H 0.916 2.881 -0.149", "H 2.850 1.278 0.259", "H 2.478 -0.289 1.060", "H 2.439 1.238 2.010", "H -1.523 -1.451 -0.235", "H -0.375 -0.976 3.346", "H 1.910 -2.326 -0.004", "H 1.099 -1.741 -1.187", "H 0.616 0.487 -0.207", "H -0.190 -2.304 0.145", "H 0.240 0.441 1.404", "H -3.001 -0.542 -1.460", "H -1.037 -1.523 1.327", "H -1.613 -0.148 2.926"], "saddle 4": ["C -1.879 2.093 0.961", "N -0.653 1.402 0.414", "C 0.593 1.787 1.177", "Si -0.458 1.659 -1.335", "F 0.730 0.788 -1.870", "F -0.097 3.178 -1.542", "F -1.803 1.369 -2.087", "F 1.517 -1.841 1.901", "O -0.981 -1.174 1.196", "O 1.352 -2.306 -2.151", "O -1.165 -1.523 -1.511", "O 2.725 -1.340 -0.103", "H -1.777 3.177 0.830", "H -2.765 1.719 0.435", "H -1.944 1.847 2.028", "H 1.447 1.229 0.775", "H 0.755 2.868 1.086", "H 0.431 1.514 2.226", "H 2.061 -1.636 1.035", "H -1.246 -1.587 -0.534", "H -0.111 -1.473 1.551", "H -1.938 -1.983 -1.871", "H 2.237 -1.732 -0.890", "H 0.405 -2.084 -1.955", "H -1.630 -1.292 1.907", "H 1.384 -3.274 -2.201", "H 3.606 -1.748 -0.101", "H -0.798 0.363 0.628"], "intermediate 3": ["C -1.228 -2.567 -1.520", "N -0.024 -1.898 -0.948", "C 0.539 -0.922 -1.926", "Si -0.271 -1.225 0.863", "F 1.330 -0.883 0.874", "F -0.418 -0.682 2.455", "F -0.644 -2.736 1.314", "F 1.071 3.055 -0.654", "O -1.387 -0.149 0.295", "O 2.185 1.754 1.220", "O 0.716 1.720 3.233", "O -1.052 2.154 -1.201", "H -1.577 -3.346 -0.834", "H -2.015 -1.818 -1.667", "H -0.965 -3.018 -2.487", "H 0.836 -1.459 -2.837", "H 1.412 -0.421 -1.493", "H -0.229 -0.184 -2.178", "H 0.107 2.656 -0.893", "H -1.879 0.325 0.985", "H 0.687 -2.632 -0.841", "H 0.194 0.902 3.094", "H 2.177 0.812 0.947", "H 0.069 2.444 3.265", "H 1.557 1.804 2.079", "H 1.749 2.280 0.471", "H -1.765 2.738 -0.893", "H -1.176 1.297 -0.724"], "saddle 5": ["C -2.115 0.398 1.983", "N -0.770 -0.242 2.060", "C -0.630 -0.986 3.353", "Si -0.162 -1.307 0.581", "F -1.696 -1.235 -0.058", "F 1.363 -1.036 1.189", "F -0.281 -2.838 1.104", "F 0.108 1.488 0.028", "O 0.500 -1.251 -0.970", "O 2.110 1.513 -3.250", "O 2.734 -0.338 -1.687", "O -0.506 1.725 -2.359", "H -2.886 -0.379 2.006", "H -2.196 0.978 1.059", "H -2.231 1.061 2.851", "H -0.827 -0.293 4.181", "H -1.362 -1.802 3.373", "H 0.384 -1.390 3.439", "H -0.153 1.588 -0.919", "H -0.090 0.527 2.101", "H 1.829 -0.752 -1.379", "H -0.134 -1.276 -1.704", "H 1.149 1.643 -3.068", "H 2.172 1.271 -4.188", "H 2.513 0.423 -2.387", "H 3.252 -1.032 -2.132", "H -0.995 2.543 -2.552", "H -1.083 1.000 -2.654"]}, "run_times": ["search by a learned potential (OrbMol-v2) plus a model of solvation (28 atoms): 956 s on 32 vCPUs (AMD EPYC).", "convergence of saddles, with the descents to their ends, by B3LYP-D4 in C-PCM water, in PySCF, 9 runs (28 atoms): 498 to 1,266 s each on 8 vCPUs (AMD EPYC, Intel Xeon).", "relaxation of the lowest candidates by B3LYP-D4 in C-PCM water, in PySCF, 7 runs (28 atoms): 191 to 573 s each on 8 vCPUs (AMD EPYC, Intel Xeon).", "vibrations by B3LYP-D4 in C-PCM water, in PySCF, 10 runs (28 atoms): 852 to 1,481 s each on 16 vCPUs (AMD EPYC, Intel Xeon).", "def2-TZVPD single points in PySCF, in four functionals in SMD water, and in ωB97M-V also in C-PCM and a vacuum, 19 runs (2 to 28 atoms): 11 to 1,624 s each on 4 vCPUs (AMD EPYC, Intel Xeon).", "search by a learned potential (OrbMol-v2) plus a model of solvation, 2 runs (13 to 15 atoms): 23 to 392 s each on 16 vCPUs (AMD EPYC).", "relaxation of the lowest candidates by B3LYP-D4 in C-PCM water, in PySCF, 5 runs (2 to 15 atoms): 12 to 165 s each on 4 vCPUs (AMD EPYC, Intel Xeon).", "vibrations by B3LYP-D4 in C-PCM water, in PySCF, 5 runs (2 to 15 atoms): 7 to 311 s each on 4 vCPUs (AMD EPYC).", "search by a learned potential (OrbMol-v2) plus a model of solvation, 3 runs (2 to 10 atoms): 11 to 22 s each on 4 vCPUs (AMD EPYC, Intel Xeon)."]}